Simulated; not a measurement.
{"step": "CH2CO* + O* → CHCO* + OH*", "face": "Ru(10-11)", "about": "Part of a network of reactions for the thermal atomic layer deposition of Ru on itself. The slab was cut from the crystal at rev-vdW-DF2's lattice (a = 2.711, c = 4.276 Å), and is 6.5 Å thick, with its lowest 50% of atoms held. In rev-vdW-DF2 its surface energy is 10% above that of the lowest face that was tried, (0001). In rev-vdW-DF2's tests of this slab with Cl, CO and an adatom, a finer k-mesh than the energies' moved an energy of adsorption by up to 0.02 eV (1.0%), a wider cell (where the site was the same) by 0.008 eV (0.4%), and more held layers by 0.09 eV (4.8%), where the percentages are of those energies' mean size.", "method": "Plane-wave PAW DFT in our DFT code. rev-vdW-DF2 made the structures and vibrations, from starts that learned potentials proposed, and r²SCAN+rVV10, optB88-vdW and RPBE are single points on those structures. optB88-vdW is close kin to rev-vdW-DF2, so their agreement shows little, and RPBE has no dispersion, so it binds large fragments too weakly. A star marks what is adsorbed. Each fragment is alone in its cell on a clean face, where a film that grows is crowded and rough. Energies are electronic, with no zero-point energy unless they say so. The slab is Ru56, with its lowest 28 atoms held, in a cell of 0.93 nm² by 22.5 Å, with a dipole correction. Its k-mesh is 2×2 shifted for structures and 3×3 for energies, which are extrapolated from a Gaussian smearing of 0.2 eV. Each energy had a search for lower electronic states. rev-vdW-DF2's also tested for a magnet, and the other methods have spin only where it found one. Wavenumbers are with the slab held still, so by the reduced mass the stretch of a bond to one of its atoms is too low, by up to about half where that atom is much the lighter. Reactants and products are each at their lowest found, and apart, from runs that aren't among those timed here. Atoms count as bonded within 1.22 times the sum of their covalent radii plus 0.1 Å, and hollows of different stacking aren't told apart.", "search": "The learned potential PET-MAD began 18 scans and 40 guesses with the bonds half made, and refined the lowest, which it also tried at 24 other places. Another learned potential climbed from 32 copies of the lowest tops. DFT tried 2 of the lowest paths, and a lower one may exist. Moves between sites and conformers are taken to be faster than the step. One calculator jumped between all these structures, which is the likely cause of any warning on its trajectory's energy.", "known_errors": ["Against 15 barriers of small molecules on Ru, Rh, Ir and NiAl, derived from measurements (three are those of functionals that match molecular beams, one of them RPBE), the mean absolute error was 0.41 eV (46% of the mean size) in rev-vdW-DF2, 0.50 (55%) in r²SCAN+rVV10, 0.35 (39%) in optB88-vdW and 0.16 (18%) in RPBE. On average rev-vdW-DF2 put the 7 from the gas 0.56 eV (77%) too low, the 5 splittings on the surface 0.29 eV (31%) too low and the 3 recombinations 0.28 eV (22%) too high. In rev-vdW-DF2, 29 differences between them of over 0.2 eV (0.87 on average) were 58% off, and 86% had the right sign. So rev-vdW-DF2 missed our pass mark (0.2 eV and 25%, with differences under 50% off and 85% right in sign). RPBE met it. Trends between faces are barely tested. No measured case had a halogen, a precursor or a large ligand, or was on Mo or a silicide.", "A random 162 steps were searched again on PET-MAD alone, about three times as hard and from another seed. In rev-vdW-DF2 its top was over 0.1 eV lower (about 14% of a typical barrier) in 24, and that much higher in 11. Only 10 of the lower ones were converged saddles that lead to the products, and those were at most 0.5 eV lower.", "As a test of the program alone, VASP made r²SCAN+rVV10 single points on the same structures for 1099 steps of smaller fragments without spin. Its barriers differed from our DFT code's by a mean 0.004 eV (0.6% of their mean size), and by at most 0.03."], "outcome": "The top is a saddle that was converged on DFT's forces, with a negative curvature along its mode. DFT relaxations from its two sides gave the structures before and after it. Those could stop at 0.05 eV/Å, so either may be a shelf and no true minimum.", "top_above_the_reactants_eV": {"rev-vdW-DF2": 1.44, "r²SCAN+rVV10": 1.52, "optB88-vdW": 1.51, "RPBE": 1.42, "range": "0.10 eV, 7% of their mean size (0.08 eV without RPBE)"}, "reaction_energy_eV": {"rev-vdW-DF2": 0.36, "r²SCAN+rVV10": 0.27, "optB88-vdW": 0.48, "RPBE": 0.47, "range": "0.21 eV, 53% of their mean size (0.21 eV without RPBE)", "signs": "agree"}, "rates": {"about": "By transition-state theory, at kT/h over the highest in free energy of the top and the two sides, with no tunnelling, diffusion or count of equivalent paths. Where two fragments meet, a constant is per site, and is to be multiplied by both coverages. The adsorbate's atoms vibrate harmonically on a rigid slab, with imaginary modes and those under 50 cm⁻¹ raised to that, which understates the entropy of what is loosely bound.", "°C": [200, 300, 400], "forward": {"rev-vdW-DF2_zero_point_change_to_the_top_eV": -0.19, "rev-vdW-DF2_prefactor_over_the_top_at_300_°C_per_s": "1.9e+13", "log10_rate_constant_per_s": {"rev-vdW-DF2": [-0.1, 2.3, 4.0], "r²SCAN+rVV10": [-1.0, 1.5, 3.3], "optB88-vdW": [-0.9, 1.6, 3.4], "RPBE": [0.0, 2.4, 4.1], "range": [1.0, 0.9, 0.8], "range_without_RPBE": [0.9, 0.8, 0.7]}}, "backward": {"rev-vdW-DF2_zero_point_change_to_the_top_eV": -0.13, "rev-vdW-DF2_prefactor_over_the_top_at_300_°C_per_s": "5.7e+12", "log10_rate_constant_per_s": {"rev-vdW-DF2": [2.6, 4.4, 5.6], "r²SCAN+rVV10": [0.7, 2.8, 4.3], "optB88-vdW": [3.0, 4.7, 5.9], "RPBE": [4.0, 5.5, 6.6], "range": [3.3, 2.7, 2.3], "range_without_RPBE": [2.3, 1.9, 1.6]}}}, "in_rev-vdW-DF2": {"apart": {"CH2CO*": "C to 1 Ru; C to 2 Ru; O to 2 Ru", "O*": "O to 3 Ru", "CHCO*": "C to 3 Ru; C to 2 Ru; O to 2 Ru", "OH*": "O to 3 Ru"}, "along_the_path": {"before": {"eV_against_the_top_on_the_structures_mesh": -1.13, "parting_C1–H2_Å": 1.1, "forming_H2–O6_Å": 4.19, "bonded": "C to 1 Ru; C to 3 Ru; O to 1 Ru; O to 3 Ru"}, "top": {"eV_against_the_top_on_the_structures_mesh": 0.0, "parting_C1–H2_Å": 1.4, "forming_H2–O6_Å": 1.32, "bonded": "C to 2 Ru; C to 3 Ru; O to 1 Ru; O to 2 Ru"}, "after": {"eV_against_the_top_on_the_structures_mesh": -0.66, "parting_C1–H2_Å": 2.32, "forming_H2–O6_Å": 0.98, "bonded": "C to 2 Ru; C to 3 Ru; O to 1 Ru; O to 2 Ru"}}, "at_the_top": {"bonds_to_the_slab_Å": {"C1–Ru(s)": [2.24, 2.3], "C4–Ru(s)": [2.02, 2.23, 2.5], "O5–Ru(s)": [2.17], "O6–Ru(s)": [1.99, 1.99]}, "own_bonds_Å": {"C1–H2": 1.4, "C1–H3": 1.1, "C1–C4": 1.44, "C4–O5": 1.29}, "bader_charge_e": -1.39, "bader_charges_e": {"C1": -0.4, "H2": 0.38, "H3": 0.07, "C4": 0.48, "O5": -1.02, "O6": -0.9}, "work_function_eV": {"clean": 5.2, "with_it": 5.33}, "d_band_centre_of_the_bonded_atoms_when_clean_eV": -1.38, "largest_move_of_a_slab_atom_Å": 0.13, "wavenumbers_cm-1": "1563i 124 191 215 295 347 373 406 445 537 623 697 939 1020 1032 1237 1368 2975", "structure_Å": "C1 0.00 0.00 1.63; H2 -1.40 0.03 1.53; H3 0.32 -0.51 2.56; C4 0.31 1.38 1.41; O5 0.95 2.32 2.02; O6 -2.69 0.28 1.38; Ru(s) -0.57 -1.08 -0.25; Ru(s) 1.65 0.22 0.05; Ru(s) -0.56 1.67 -0.39; Ru(s) 1.68 3.03 0.11; Ru(s) -3.22 1.69 0.08; Ru(s) -3.23 -1.12 0.07"}}, "run_times": ["a search for a fragment's poses with the learned potential PET-MAD (61 atoms): 230 s on 16 vCPUs (AMD EPYC).", "a search for a step's saddles with the learned potential PET-MAD (62 atoms): 881 s on 16 vCPUs (AMD EPYC).", "rev-vdW-DF2 search for a saddle and its ends in our DFT code, with the learned potential PET-MAD choosing the steps (62 atoms): 498 s on 16 vCPUs (AMD EPYC).", "rev-vdW-DF2 relaxation of a slab in our DFT code (56 atoms): 27 s on 16 vCPUs (AMD EPYC).", "rev-vdW-DF2 single point on a slab in our DFT code, with a search for lower electronic states, 3 runs (56 to 62 atoms): 19 to 218 s each on 16 vCPUs (AMD EPYC).", "r²SCAN+rVV10 single point on a slab in our DFT code, with a search for lower electronic states, 2 runs (56 to 62 atoms): 110 to 134 s each on 16 vCPUs (AMD EPYC).", "optB88-vdW single point on a slab in our DFT code, with a search for lower electronic states, 2 runs (56 to 62 atoms): 37 to 45 s each on 16 vCPUs (AMD EPYC).", "RPBE single point on a slab in our DFT code, with a search for lower electronic states, 2 runs (56 to 62 atoms): 64 to 65 s each on 16 vCPUs (Intel Xeon).", "searches for saddles and their ends with a learned potential, and not DFT (62 atoms): 19 s on one shared H100.", "rev-vdW-DF2 force constants of an adsorbate by finite differences in our DFT code (62 atoms): 1,301 s on 16 vCPUs (Intel Xeon)."]}